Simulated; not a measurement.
{"formula": "Cd5Te4S", "space_group": "R3m", "property": "orbital make-up of the electronic states", "method": {"name": "r²SCAN+rVV10, with Löwdin's projections of the states", "program": "our DFT code", "known_error": "In our tests on 61 crystals, our DFT code and VASP agreed within 0.05 eV on a centre and 1 point on a share nine times in ten, but another choice of orbitals often changes a share by 10 to 60% of itself, and typically moves a centre by 0.1 eV, or by 0.3 for an early metal's d and 0.7 for a metal's p."}, "notes": ["Our DFT code projects the states on free atoms' orbitals, made orthogonal by Löwdin's method, and our own script averages over energy, so counts and shares are approximate.", "A shell's centre is the mean energy of the middle 80% of its filled states, over all its element's atoms, and its marks are the means around their 10% and 90% points. Its count includes its share of the bonds, so a formally empty shell has one too.", "In our tests against measurement (in arXiv:1505.05245 and arXiv:2007.11150), r²SCAN put the d states of Zn and Cd 1.6 to 3.2 eV too high.", "Energies are from the valence-band top, and states are counted down to −17 eV. A shell may have gaps between its marks, so its centre is a mean and needn't be a level. Weight in a distant band can pull a mark far out, and the centre too.", "The shares of the highest filled and the lowest empty state are means over any states that are degenerate with them. Those within 0.3 eV can differ, since a flatter band nearby can outweigh that state.", "These states are calculated without spin–orbit coupling, which would split Te 5p.", "The remaining notes are on the crystal's structure and ground state.", "Without spin–orbit coupling, a narrow gap in r²SCAN+rVV10 of a compound of Sb, Te, Hg or Tl can be too wide as well as too narrow.", "With spin–orbit coupling a gap in r²SCAN+rVV10 is usually too narrow, so it needn't be nearer the real one than the gap without."], "caution": "Some of these results are doubtful; see the notes after them.", "values": {"filled_shells": {"Cd 4d": {"electrons_per_atom": 10.0, "centre_eV": -8.4, "lower_mark_eV": -8.6, "upper_mark_eV": -8.0}, "Te 5s": {"electrons_per_atom": 1.9, "centre_eV": -10.87, "lower_mark_eV": -11.3, "upper_mark_eV": -7.2}, "Te 5p": {"electrons_per_atom": 5.1, "centre_eV": -2.08, "lower_mark_eV": -4.5, "upper_mark_eV": -0.7}, "S 3p": {"electrons_per_atom": 5.2, "centre_eV": -2.71, "lower_mark_eV": -4.8, "upper_mark_eV": -1.4}}, "shares_within_0.3_eV_of_the_valence_band_top_percent": {"Te 5p": 91, "Cd 4d": 4, "S 3p": 2, "the rest": 3}, "shares_within_0.3_eV_of_the_conduction_band_bottom_percent": {"Te 5p": 14, "Te 5s": 9, "S 3p": 3, "the rest": 74}, "shares_of_the_highest_filled_state_percent": {"Te 5p": 93, "Cd 4d": 4, "S 3p": 1, "the rest": 2}, "shares_of_the_lowest_empty_state_percent": {"Te 5s": 13, "Te 5p": 6, "the rest": 81}}, "structure": {"cell": {"a": 4.513, "c": 55.361}, "sites": [["Cd", "3a", 0, 0, 0], ["Cd", "3a", 0, 0, 0.1949], ["Cd", "3a", 0, 0, 0.3898], ["Cd", "3a", 0, 0, 0.5974], ["Cd", "3a", 0, 0, 0.7923], ["Te", "3a", 0, 0, 0.1441], ["Te", "3a", 0, 0, 0.5466], ["Te", "3a", 0, 0, 0.7416], ["Te", "3a", 0, 0, 0.949], ["S", "3a", 0, 0, 0.3441]], "relaxed_in": "r²SCAN+rVV10", "starting_structure": "a calculated one from the Materials Project"}, "ground_state": {"method": "r²SCAN+rVV10", "program": "our DFT code", "energy_above_hull_meV_per_atom": 31, "magnetic_order": "none"}, "notes_on_the_results": {"notes": ["The rest of the states lies in shells that aren't named, such as most elements' outer s, or in no orbital, as between the atoms. At the conduction-band bottom it is so large that the named shells are a poor description. Most metals' empty p shells aren't projected on, so their neighbours' counts and shares take in part of that weight."]}, "run_times": {"this_property": ["Our DFT code, r²SCAN+rVV10 single point with density of states (10 atoms, 8×8×8 k-mesh, 14×14×14 k-mesh for the density of states): 99 s on 16 vCPUs (AMD EPYC)."]}}